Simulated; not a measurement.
{"title": "A matched pair for the selective deposition of Mo: MoO₂(acac)₂, with no inhibitor, on oxidised Mo and on Si₃N₄", "precursor": "MoO₂(acac)₂ [bis(acetylacetonato)dioxomolybdenum]", "co-reactant": "H₂ [hydrogen]", "series": ["Selective deposition: MoO₂(acac)₂ [bis(acetylacetonato)dioxomolybdenum], with no inhibitor, on two surfaces. The first is each member in turn, and the second is amorphous Si₃N₄ with 4.3 NH₂ and 4.3 NH per nm²"], "method": "Plane-wave PAW DFT, on periodic slabs. Learned potentials quenched any glass and proposed the poses and paths, and r²SCAN+rVV10 refined the lowest, so it gives the structures, bond lengths and charges. The other functionals' energies are single points on those structures, with hybrids only where the slab has a gap. A lower pose or path may exist, and only a few sorts of first reaction were searched.", "known_errors": "Such calculations failed our test of whether they predict a measured selectivity. A kinetic rule, which we fixed beforehand, turned their energies into a call of growth on one surface, on the other, or with no selectivity. It was right for 22 of 50 published cases (44%), where always saying “no selectivity” is right for 25. Of the 25 selective cases it got 6 and had 3 backwards, and it called 9 of the other 25 selective. Where all the functionals agreed it was right for 19 of 38. On 24 further cases it got 11, as does that same guess. This tests the slabs, the energies and that rule together, and says nothing of any one energy's accuracy. The simpler comparisons of rates that are given here weren't tested themselves, and neither they nor the methods' agreement should be read as a forecast of whether or where a film grows. Each surface is one small, ideal patch, which is taken to stay as it is. A rate is that of the most reactive site that was found, however scarce, so a face with few such sites can seem as reactive as one with many. Steps, grain boundaries, dirt, later reactions, the precursor's decomposition in the gas and the growth of nuclei are left out, so a ratio of first steps' rates isn't a film's selectivity. This method's transition states missed our check against measurements: r²SCAN+rVV10 put 18 of 19, mostly of small molecules on silicon and metals, lower against the gas than experiments do, and was off by 0.38 eV on average (76% of their mean size, or 3.7 decades in a rate at 250 °C), and rev-vdW-DF2 by 0.30 eV (59%). A second check judged r²SCAN+rVV10's mean errors by pass marks that we fixed beforehand. Its measurements are mostly of small molecules, and its desorptions mostly of weakly bound ones, near 200 K. The 55 free-energy barriers to desorption from metals were 22% off, mostly too high, which passes, but is no better than guessing one value for all (rev-vdW-DF2 was 30% off, mostly too low, and misses). Without Au and Ag r²SCAN+rVV10's error is 32%, which would miss. The 31 on bare oxides and graphite were 18% off, which passes (rev-vdW-DF2 was 29% off, and misses). The 20 prefactors of desorption were 1.5 decades off, mostly too high, which only just passes, but is no better than guessing one value for all. The 16 free-energy barriers to a first reaction on metals were 26% off, mostly too low, which misses (rev-vdW-DF2 was 26% off, mostly too low, and misses). The 14 free-energy barriers to a layer's decomposition on metals were 51% off, mostly too high, which misses, and is no better than guessing one value for all (rev-vdW-DF2 was 50% off, and misses). The worst was four times too high, in a perfect layer that left its fragments no free site, and 3 more layers gave no value. The 10 chances that a precursor reacts at a collision were 4.2 decades off, too high in 8, which misses, and is no better than guessing one value for all (rev-vdW-DF2 was 4.0 decades off, too high in 8, and misses). About half of those references are our estimates from the dose that saturates a face, whereas the calculation is for its best site. The 12 chances that H₂ or CH₄ reacts at a collision with a metal were 1.6 decades off, too high in 12, which passes (rev-vdW-DF2 was 1.0 decades off, too high in 10, and passes). The 43 full layers' densities were 27% off, which misses. On metals the outcome was right for 42 of 43 molecules that react on heating, and 18 of 27 that leave whole, which misses. Another 5 of its slowest cases hadn't ended. No rate was checked for a precursor of Mo, Ru or Hf, on a native oxide, or for any precursor on a layer. The Si₃N₄ slab isn't in its lowest form. The values here count from the slab as it was prepared, unless they say otherwise.", "definitions": "Energies are electronic ones, in eV, with no zero-point term. A binding energy, a top and a reaction energy count from the surface and the molecule apart, and are negative where they lie lower. A reaction's top is its highest saddle, or what stands in for one, and its products may lie higher still. Its barrier is that top above the whole molecule's bound state, as it's given. No barrier was searched between that state and the gas or a path's start, so the desorption barrier is taken as the binding's size. A reaction's values are those of the site where its path was followed, and its product may lie lower at another. A table of the fastest reaction's rates takes each method's own fastest at each temperature. A star marks what is bound to the surface, and ·H a molecule or ligand that has taken up a hydrogen.", "rates": {"about": "Rates are by transition-state theory, from each named method's energies on r²SCAN+rVV10's structures, with a value for each temperature. The spread is the range of the methods' logarithms. rev-vdW-DF2 and optB88-vdW are close kin, so their agreement shows little. Gases are ideal, with their translation, rigid rotation, symmetry number and spin. Calculated vibrations are r²SCAN+rVV10's harmonic ones, of the whole molecule and of the surface's light atoms that it engages. A small imaginary one counts as real, and any under 50 cm⁻¹ is raised to that. Estimated vibrations come from a rule of ours, which turns a gas's rigid motions into soft vibrations and is fitted to calculated ones, so their prefactors are only typical ones. On 919 calculated states, most of them outside that fit, it misses the free energy's thermal part by 12% on average (about 13-fold in a rate at 280 °C), and by far more with bulky ligands, so it's shifted to match a like calculated state where there is one. Where H₂ meets a precursor's fragment, the estimate for a top or an added product is instead the median of the like calculated ones, which misses those by 7% on average. Every site is taken to cover 0.2 nm², to match the calculated one, to ignore its neighbours and to trap each molecule that strikes it while it's empty. Desorption follows from that by detailed balance. “At once” marks a constant over kT/h, about 10¹³ s⁻¹, where this theory fails and no spread is given. A reaction's rate is how fast an unreacted site is converted for good, if that were its only reaction. A product can fall back until its by-product leaves, or until a further step uses it up, which is assumed to take a second. Only the time that a site spends unreacted is counted, so a rate can exceed that step's. The rate includes the wait for a molecule, so it can't exceed the collisions, and methods that all reach that limit may still differ on the barrier. Tunnelling, other conformers and a weakly bound molecule's free gliding are left out, so the spread isn't the whole error. These are single steps on an ideal face, and not rates of growth.", "celsius": [150, 250, 350], "pressures_Pa": {"co-reactant": 100}}, "surfaces": {"oxidised Mo": {"is": "amorphous MoO₃ with 4.1 OH per nm² (a model of molybdenum's native oxide)", "note": "This is one patch of 1.5 nm² of one glass, whose sites differ from each other and from other patches'. It has a hollow about 5 Å deep. All of its Mo is Mo(VI), where a real native oxide has lower oxides and the metal beneath it, which can take or give electrons.", "slab's_band_edges_from_the_vacuum_eV": {"r²SCAN+rVV10": {"highest_filled": -8.36, "lowest_empty": -6.07}, "HSE06-D3(BJ)": {"highest_filled": -9.15, "lowest_empty": -5.84}}}, "Si₃N₄": {"is": "amorphous Si₃N₄ with 4.3 NH₂ and 4.3 NH per nm²", "note": "This is one patch of 1.2 nm² of one glass, whose sites differ from each other and from other patches'. Its top has tetrahedra that share an edge, which may be unusually reactive.", "slab's_band_edges_from_the_vacuum_eV": {"r²SCAN+rVV10": {"highest_filled": -4.53, "lowest_empty": -0.76}, "HSE06-D3(BJ)": {"highest_filled": -5.15, "lowest_empty": -0.75}}}}, "precursor_on_the_clean_surfaces": {"oxidised Mo": {"cell": "1.46 nm², 105 atoms before the gas, 1×1 k-points and 540 eV", "doubts": ["Some of these results are doubtful; see the notes after them."], "whole_molecule": {"held_by": "2 hydrogen bonds between its O and the face's H", "shortest_distances_Å": {"its O to the face's H": 1.57}, "its_most_stretched_bond": "Mo–O, by 4%", "bader_charge_of_the_bound_molecule_e": 0.12, "binding_energy_eV": {"r²SCAN+rVV10": -1.75, "rev-vdW-DF2": -1.55, "optB88-vdW": -1.93, "HSE06-D3(BJ)": -1.68, "ωB97M-V": -1.6, "spread": "0.38 eV (22%)"}, "vibrations": "calculated", "desorption": {"log10_rate_constant_per_second": {"r²SCAN+rVV10": [-0.7, 3.1, 5.7], "rev-vdW-DF2": [1.6, 5.0], "optB88-vdW": [-2.9, 1.3, 4.2], "HSE06-D3(BJ)": [0.1, 3.8, 6.2], "ωB97M-V": [1.1, 4.6, 6.9]}}}, "fastest_reaction_by_r²SCAN+rVV10_at_250_C": {"equation": "O–H* + MoO₂(acac)₂ → O–MoO₂(acac)* + Hacac", "doubts": ["Some of these results are doubtful; see the notes after them."], "sort": "exchange of its acac with the face's O–H", "lengths_at_its_top_Å": {"O–H, parting": 0.98, "H–O, forming": 2.39, "Mo–O, forming": 3.71}, "reaction_energy_with_the_by_product_in_the_gas_eV": {"r²SCAN+rVV10": -0.6, "rev-vdW-DF2": -0.52, "optB88-vdW": -0.73, "HSE06-D3(BJ)": -0.46, "ωB97M-V": -0.33, "spread": "0.40 eV (67%)"}, "desorption_barrier_of_the_by_product_eV": {"r²SCAN+rVV10": 0.52, "rev-vdW-DF2": 0.48, "optB88-vdW": 0.59, "HSE06-D3(BJ)": 0.71, "ωB97M-V": 0.56, "spread": "0.23 eV (44%)"}, "vibrations": "calculated and estimated", "notes_on_the_results": {"doubts": ["A constrained structure stands in for its transition state, so its rate is rough."]}}, "other_reactions": [{"equation": "O–H* + MoO₂(acac)₂ → O–MoO(OH)(acac)₂*", "no_result": "DFT followed it, but its top, its product or its rate was unsound, so its values are left out. As calculated it wasn't clearly faster than those that are given, though it might be."}, {"equation": "MoO₂(acac)₂ → MoO₂(acac)* + acac*, with further changes of bonds", "doubts": ["Some of these results are doubtful; see the notes after them."], "r²SCAN+rVV10": {"reaction_energy_eV": -1.38}, "notes_on_the_results": {"doubts": ["No path was found.", "Bonds other than its own changed too, and the energies include that.", "On its path the molecule comes near its periodic image, so the values include that contact."]}}], "notes_on_the_results": {"doubts": ["D3's coefficients for Mo switch near these structures, by a step of about 0.18 eV for each such atom, so HSE06-D3(BJ)'s values are less sure."]}}, "Si₃N₄": {"cell": "2.33 nm², 210 atoms before the gas, 1×1 k-points and 540 eV", "doubts": ["Some of these results are doubtful; see the notes after them."], "whole_molecule": {"held_by": "1 hydrogen bond between its O and the face's H", "shortest_distances_Å": {"its O to the face's H": 2.16}, "bader_charge_of_the_bound_molecule_e": -0.04, "binding_energy_eV": {"r²SCAN+rVV10": -1.21, "rev-vdW-DF2": -1.01, "optB88-vdW": -1.36, "HSE06-D3(BJ)": -1.36, "spread": "0.35 eV (29%)"}, "vibrations": "calculated", "desorption": {"log10_rate_constant_per_second": {"r²SCAN+rVV10": [6.3, 8.9, 10.6], "rev-vdW-DF2": [8.6, 10.7, 12.1], "optB88-vdW": [4.5, 7.4, 9.3], "HSE06-D3(BJ)": [4.5, 7.4, 9.3], "spread": [4.1, 3.3, 2.8]}}}, "fastest_reaction_by_r²SCAN+rVV10_at_250_C": {"equation": "N–H* + MoO₂(acac)₂ → N–MoO₂(acac)* + Hacac", "doubts": ["Some of these results are doubtful; see the notes after them."], "sort": "exchange of its acac with the face's N–H", "lengths_at_its_top_Å": {"N–H, parting": 1.5, "H–O, forming": 1.1, "Mo–N, forming": 2.06}, "reaction_energy_with_the_by_product_in_the_gas_eV": {"r²SCAN+rVV10": -0.03, "rev-vdW-DF2": -0.05, "optB88-vdW": -0.16, "HSE06-D3(BJ)": -0.38, "ωB97M-V": -0.02, "spread": "0.36 eV"}, "the_same_with_the_product_settled_to_a_lower_form_which_the_rates_do_not_use_eV": {"r²SCAN+rVV10": -0.21, "rev-vdW-DF2": -0.21, "optB88-vdW": -0.33, "HSE06-D3(BJ)": -0.59, "ωB97M-V": -0.25, "spread": "0.38 eV (181%)"}, "desorption_barrier_of_the_by_product_eV": {"r²SCAN+rVV10": 0.81, "rev-vdW-DF2": 0.62, "optB88-vdW": 0.84, "HSE06-D3(BJ)": 0.69, "ωB97M-V": 0.86, "spread": "0.24 eV (30%)"}, "vibrations": "calculated", "notes_on_the_results": {"doubts": ["Another proposed path, which might be lower, came to nothing in DFT."]}}, "other_reactions": [{"equation": "N–H* + MoO₂(acac)₂ → N–MoO(OH)(acac)₂*", "doubts": ["Some of these results are doubtful; see the notes after them."], "r²SCAN+rVV10": {"reaction_energy_eV": -0.7}, "notes_on_the_results": {"doubts": ["At 250 °C its product mostly falls back.", "Its reaction energy is that of a lower form of the product, to which no way was calculated."]}}], "notes_on_the_results": {"doubts": ["D3's coefficients for Mo switch near these structures, by a step of about 0.13 eV for each such atom, so HSE06-D3(BJ)'s values are less sure."]}}}, "co_reactant_on_the_clean_surface": {"oxidised Mo": {"cell": "1.46 nm², 105 atoms before the gas, 1×1 k-points and 540 eV", "doubts": ["Some of these results are doubtful; see the notes after them."], "whole_molecule": {"held_by": "no bond or hydrogen bond, going by distances", "shortest_distances_Å": {"its H to the face's H": 2.06}, "bader_charge_of_the_bound_molecule_e": 0.01, "binding_energy_eV": {"r²SCAN+rVV10": -0.12, "rev-vdW-DF2": -0.12, "optB88-vdW": -0.14, "HSE06-D3(BJ)": -0.16, "ωB97M-V": -0.12, "spread": "0.04 eV (33%)"}, "vibrations": "calculated", "desorption": {"log10_rate_constant_per_second": {"r²SCAN+rVV10": ["at once", "at once", "at once"], "rev-vdW-DF2": ["at once", "at once", "at once"], "optB88-vdW": [12.8, 12.9, 13.0], "HSE06-D3(BJ)": [12.6, 12.7, 12.8], "ωB97M-V": ["at once", "at once", 13.1]}}}, "fastest_reaction_by_r²SCAN+rVV10_at_250_C": {"equation": "OH* + H₂ → H* + H₂O", "doubts": ["Its top is the highest structure on the lowest way through all that DFT's search calculated, and may be no true saddle.", "Some of these results are doubtful; see the notes after them."], "sort": "condensation of its H–H with the face's O–H group", "lengths_at_its_top_Å": {"H–H, parting": 1.04, "H–O, forming": 1.22, "Mo–H, forming": 2.0}, "barrier_eV": {"r²SCAN+rVV10": 1.15, "rev-vdW-DF2": 1.14, "optB88-vdW": 1.17, "HSE06-D3(BJ)": 1.1, "ωB97M-V": 1.41, "spread": "0.31 eV (27%)"}, "top_eV": {"r²SCAN+rVV10": 1.03, "rev-vdW-DF2": 1.02, "optB88-vdW": 1.03, "HSE06-D3(BJ)": 0.94, "ωB97M-V": 1.29, "spread": "0.35 eV (34%)"}, "reaction_energy_with_the_by_product_in_the_gas_eV": {"r²SCAN+rVV10": 1.98, "rev-vdW-DF2": 1.87, "optB88-vdW": 1.92, "HSE06-D3(BJ)": 1.58, "ωB97M-V": 1.69, "spread": "0.40 eV (20%)"}, "desorption_barrier_of_the_by_product_eV": {"r²SCAN+rVV10": 1.81, "rev-vdW-DF2": 1.64, "optB88-vdW": 1.67, "HSE06-D3(BJ)": 1.67, "ωB97M-V": 1.6, "spread": "0.21 eV (12%)"}, "vibrations": "calculated", "log10_prefactor_per_second_at_250_C": 10.7, "notes_on_the_results": {"doubts": ["An approximate top stands in for its transition state, so its rate is rough."]}}, "log10_rate_of_the_fastest_reaction_per_site_per_second": {"rev-vdW-DF2": [-14.7, -8.6], "optB88-vdW": [-15.0, -12.1, -9.0], "HSE06-D3(BJ)": [-11.1, -8.8, -6.3], "ωB97M-V": [-13.1, -7.5]}, "other_reactions": [{"equation": "H₂ → H* + H*", "doubts": ["Some of these results are doubtful; see the notes after them."], "r²SCAN+rVV10": {"top_eV": 1.52, "reaction_energy_eV": 1.02}, "notes_on_the_results": {"doubts": ["At 250 °C its product mostly falls back.", "Its reaction energy is that of a lower form of the product, to which no way was calculated."]}}], "notes_on_the_results": {"doubts": ["D3's coefficients for Mo switch near these structures, by a step of about 0.18 eV for each such atom, so HSE06-D3(BJ)'s values are less sure."]}}}, "co_reactant_on_what_the_precursor_leaves_at_250_C": {"oxidised Mo": {"cell": "1.46 nm², 121 atoms before the gas, 1×1 k-points and 540 eV", "doubts": ["Some of these results are doubtful; see the notes after them."], "whole_molecule": {"held_by": "no bond or hydrogen bond, going by distances", "shortest_distances_Å": {"its H to the face's O": 2.78}, "bader_charge_of_the_bound_molecule_e": 0.01, "binding_energy_eV": {"r²SCAN+rVV10": -0.08, "rev-vdW-DF2": -0.09, "optB88-vdW": -0.12, "ωB97M-V": -0.1}, "vibrations": "calculated", "desorption": {"log10_prefactor_per_second_at_250_C": 12.3, "log10_rate_constant_per_second": {"r²SCAN+rVV10": [12.3, 12.3, 12.3], "rev-vdW-DF2": [12.3, 12.3, 12.3], "optB88-vdW": [11.9, 12.0, 12.0], "HSE06-D3(BJ)": [12.0, 12.1, 12.1], "ωB97M-V": [12.2, 12.2, 12.2], "spread": [0.4, 0.3, 0.3]}}}, "fastest_reaction_by_r²SCAN+rVV10_at_250_C": {"equation": "MoO₂(acac)* + H₂ → MoHO₂* + Hacac", "doubts": ["Some of these results are doubtful; see the notes after them."], "sort": "transfer of its hydrogen to the fragment's acac", "lengths_at_its_top_Å": {"H–H, parting": 0.97, "H–O, forming": 1.24, "Mo–H, forming": 1.92}, "barrier_eV": {"r²SCAN+rVV10": 1.47, "rev-vdW-DF2": 1.45, "optB88-vdW": 1.52, "HSE06-D3(BJ)": 1.56, "ωB97M-V": 1.72, "spread": "0.27 eV (18%)"}, "top_eV": {"r²SCAN+rVV10": 1.39, "rev-vdW-DF2": 1.36, "optB88-vdW": 1.39, "HSE06-D3(BJ)": 1.45, "ωB97M-V": 1.62, "spread": "0.26 eV (19%)"}, "reaction_energy_with_the_by_product_in_the_gas_eV": {"r²SCAN+rVV10": 2.13, "rev-vdW-DF2": 1.99, "optB88-vdW": 2.25, "HSE06-D3(BJ)": 2.09, "ωB97M-V": 1.99, "spread": "0.26 eV (12%)"}, "vibrations": "calculated and estimated", "log10_prefactor_per_second_at_250_C": 9.8, "notes_on_the_results": {"doubts": ["A constrained structure stands in for its transition state, so its rate is rough."]}}, "log10_rate_of_the_fastest_reaction_per_site_per_second": {"r²SCAN+rVV10": [-16.6, -11.8, -8.6], "rev-vdW-DF2": [-15.0, -10.5, -7.9], "optB88-vdW": [-17.9, -12.9, -9.5], "HSE06-D3(BJ)": [-16.2, -11.5, -8.7], "ωB97M-V": [-16.3, -9.9]}, "other_reactions": [{"equation": "MoO₂(acac)* + H₂ → MoHO(OH)(acac)*", "r²SCAN+rVV10": {"top_eV": 1.74, "reaction_energy_eV": 0.57}, "notes_on_the_results": {"doubts": ["At 250 °C its product mostly falls back."]}}, {"equation": "MoO₂(acac)* + H₂ → (MoO₂(acac)·H₂)*, with its H–H bond parted", "doubts": ["Some of these results are doubtful; see the notes after them."], "r²SCAN+rVV10": {"top_eV": 1.77, "reaction_energy_eV": -0.44}, "notes_on_the_results": {"doubts": ["Its top is a constrained structure, and no saddle."]}}], "notes_on_the_results": {"doubts": ["D3's coefficients for Mo switch near these structures, by a step of about 0.18 eV for each such atom, so HSE06-D3(BJ)'s values are less sure."]}}, "Si₃N₄": {"cell": "2.33 nm², 226 atoms before the gas, 1×1 k-points and 540 eV", "whole_molecule": {"held_by": "no bond or hydrogen bond, going by distances", "shortest_distances_Å": {"its H to the face's N": 2.73}, "bader_charge_of_the_bound_molecule_e": -0.01, "binding_energy_eV": {"r²SCAN+rVV10": -0.07, "rev-vdW-DF2": -0.06, "optB88-vdW": -0.09, "HSE06-D3(BJ)": -0.08, "ωB97M-V": -0.08, "spread": "0.03 eV"}, "vibrations": "calculated", "desorption": {"log10_rate_constant_per_second": {"r²SCAN+rVV10": ["at once", "at once", "at once"], "rev-vdW-DF2": ["at once", "at once", "at once"], "optB88-vdW": ["at once", "at once", "at once"], "HSE06-D3(BJ)": ["at once", "at once", "at once"], "ωB97M-V": ["at once", "at once", "at once"]}}}, "fastest_reaction_by_r²SCAN+rVV10_at_250_C": {"equation": "MoO₂(acac)* + H₂ → MoHO₂* + Hacac", "sort": "transfer of its hydrogen to the fragment's acac", "lengths_at_its_top_Å": {"H–H, parting": 0.94, "H–O, forming": 1.29, "Mo–H, forming": 1.92}, "barrier_eV": {"r²SCAN+rVV10": 1.35, "rev-vdW-DF2": 1.3, "optB88-vdW": 1.36, "HSE06-D3(BJ)": 1.35, "ωB97M-V": 1.52, "spread": "0.22 eV (16%)"}, "top_eV": {"r²SCAN+rVV10": 1.28, "rev-vdW-DF2": 1.24, "optB88-vdW": 1.28, "HSE06-D3(BJ)": 1.27, "ωB97M-V": 1.44, "spread": "0.20 eV (16%)"}, "reaction_energy_with_the_by_product_in_the_gas_eV": {"r²SCAN+rVV10": 1.28, "rev-vdW-DF2": 1.13, "optB88-vdW": 1.38, "HSE06-D3(BJ)": 1.12, "ωB97M-V": 1.2, "spread": "0.26 eV (20%)"}, "desorption_barrier_of_the_by_product_eV": {"r²SCAN+rVV10": 0.21, "rev-vdW-DF2": 0.07, "optB88-vdW": 0.29, "HSE06-D3(BJ)": 0.15, "ωB97M-V": 0.17, "spread": "0.22 eV (105%)"}, "vibrations": "calculated", "log10_prefactor_per_second_at_250_C": 10.8}, "log10_rate_of_the_fastest_reaction_per_site_per_second": {"r²SCAN+rVV10": [-12.2, -9.2, -7.2], "rev-vdW-DF2": [-11.8, -8.9, -6.9], "optB88-vdW": [-12.2, -9.2, -7.2], "HSE06-D3(BJ)": [-12.1, -9.1, -7.1], "ωB97M-V": [-14.2, -10.8, -8.5], "spread": [2.4, 1.9, 1.6]}, "other_reactions": [{"equation": "MoO₂(acac)* + H₂ → MoHO(OH)(acac)*", "r²SCAN+rVV10": {"top_eV": 1.42, "reaction_energy_eV": 0.31}, "notes_on_the_results": {"doubts": ["At 250 °C its product mostly falls back."]}}]}}, "run_times": {"about": "Measured hours of all the calculations that this pair draws on, most of which other records share. A card is a GPU.", "programs": ["dft", "dft", "PET-MAD-S 1.6.0", "dft-python", "simple-dftd3 1.7"], "r²SCAN+rVV10": {"core_hours": 1337.02}, "rev-vdW-DF2": {"core_hours": 35.36}, "optB88-vdW": {"core_hours": 27.6}, "HSE06-D3(BJ)": {"core_hours": 144.09, "card_hours": 0.09}, "ωB97M-V": {"core_hours": 587.52, "card_hours": 0.2}, "searches, and other runs": {"core_hours": 612.43, "card_hours": 0.48}}}